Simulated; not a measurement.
{"defect": "interstitial H", "place": "0.1 Å into the GaAs from interface 2, the lower cation-terminated (001) face of GaAs under HfO₂", "stack": "HfO₂ on Ga-terminated GaAs(001)", "series": ["interstitial H in a stack of HfO₂ on Ga-terminated GaAs(001), by its depth at interface 2, the lower cation-terminated (001) face of GaAs under HfO₂"], "model": "The clean cell has 215 atoms and is 11.3 × 11.3 Å in the plane. It repeats 15 Å of GaAs and 13 Å of amorphous HfO₂, with no vacuum. The cell is a periodic stack of 15 Å of GaAs(001), at its own r²SCAN lattice in the plane, and 13 Å of amorphous HfO₂, of about 9.5 g/cm³. The channel's two faces have 30 Ga–O and 2 Ga–H bonds. The film has just enough oxygen to close every shell. The learned potentials NEP89 and PET-MAD melted the film and cooled it over about 160 ps, with restraints that kept the faces' chosen bonds, the layers and a small dipole, and kept it from crystallising. It was chosen from several such quenches for a clean gap and a weak field in the channel, in r²SCAN. r²SCAN made and undid 12 defects in it, to let it settle, and relaxed its atoms and its period. A real interface has many local structures, and this is only one model.", "method": "Plane-wave PAW DFT in our DFT code, with waves that fade out about a cutoff of 510 eV and end at 561, the one k-point (¼, ¼, ¼) and 0.01 eV of Gaussian smearing. The meta-GGA r²SCAN and the screened hybrid HSE06 each relaxed all the atoms, at a fixed lattice. The learned potential PET-MAD, which knows no charge, relaxed 70 starts near this site and proposed 30 forms. Rough neutral single points, and then the relaxed states' orbitals, suggested which charges could be stable with the Fermi level between about -1.6 and 2.8 eV on HSE06's scale below. No charge past ±4 was tried, nor past ±2 in a cell that differs from the clean one only by an O atom or an added H. r²SCAN relaxed the likeliest forms, and some that were built by rule, with the charge +1, 0 or −1. In each charge that it held, it also relaxed any new form among the lowest two that another learned potential found from those forms and 32 or more distortions. That search had two rounds, whose starts and forms are counted together, repeats included. The second had more and other distortions, and handed up to twice as many forms to r²SCAN. HSE06 relaxed the lowest of them and further starts, with the charge +1, 0 or −1. Each charge's lowest state was then solved again, in every functional, with a free spin and a search for lower electronic states. A charge counts only if it stays at the defect. Its periodic images are removed by this study's own solution of Komsa and Pasquarello's model, with a Gaussian charge and a fitted dipole between layers of calculated permittivity, lined up at the far atoms. As a check, HSE06 relaxed each state again in a cell of twice the area, without that search. A layer's band edges are calculated apart, in the same functional on a k-mesh, and lined up by the potential at its inner atoms. They are the bulk material's, and lack a thin layer's confinement, though a monolayer's are those of the lone sheet. A crystal's have r²SCAN's shift from spin–orbit coupling, which nothing else has, and a glass's lie in the tails of its bands. No energy has vibrations or temperature.", "known_errors": "Against 10 measured levels of dangling bonds at Si and SiC under SiO₂, HSE06 was 0.58 eV off on average (28% of the gap). That failed our check, as it did no better between like cases than predicting no change. On Si its +1/0 levels were on average 0.31 eV too low (28%), and its 0/−1 levels 0.13 eV too high (12%). On SiC those of a C adatom over a second-layer C, which may not be the measured centre, were 2.01 eV too high (62%). Against 46 measured levels of main-group defects in bulk crystals, placed in the middle of such stacks' channels, HSE06 gave a value for 43, and was 0.13 eV off on average (7% of the gap). That missed our marks, but beat predicting no change between like cases. Against 24 measured levels of transition metals placed likewise, HSE06 was 0.18 eV off on average (13% of the gap). That passed our check. Against 9 measured levels in insulators, which are less surely assigned, HSE06 gave a value for 7, and was 0.54 eV off on average (8% of the insulator's calculated gap), mostly too low. That missed our marks, but beat predicting no change between like cases. Against 36 measured valence offsets at insulators, HSE06 was 0.73 eV off on average (36% of their size), mostly too low. That missed our marks, but beat predicting no change between like cases. HSE06's isotropic hyperfine couplings were a median of 22% from 9 measured ones. That missed our marks, but beat predicting no change between like cases. This stack's HSE06 barrier for holes from GaAs into amorphous HfO₂, as a mean over its interfaces, is 0.19 eV (8%) under the median of 3 laboratories' measurements, which span 0.8 eV. This stack's HSE06 barrier for electrons from the valence edge of GaAs into amorphous HfO₂, as a mean over its interfaces, is 0.06 eV (2%) over one laboratory's measurement. A 4×4 k-mesh moved r²SCAN's formation energies of seven defects by up to 0.03 eV (about 1%) in a stack on Si that is 12 Å wide, and a Si vacancy's by 0.18 eV (about 5%) in one of 11 Å. The search for forms had one round unless the method says two, and it can miss a lower one, above all in a glass. After one round, a harder search put some charge over 0.1 eV lower in r²SCAN in 18 of 70 random defects, by 0.55 eV on average (19% of those formation energies) and up to 1.3. After two, a third round did so in 8 of 50 others, by 0.47 eV on average (23% of those formation energies) and up to 1.0. A state with fewer than two unpaired electrons had our DFT code's light search for lower electronic states, and its standard one lowered none of 180 such states. In 139 defects, VASP's r²SCAN levels on the same structures differed by 0.02 eV on average (0.8% of the first layer's HSE06 gap).", "notes": ["In HSE06's charge 0 the H is no atom or hydride, but still a proton on an anion, and each electron beyond charge +1 lies on the stack's own atoms beside it."], "conventions": "Edges, levels and orbitals count from each functional's own valence edge of GaAs, where that layer comes nearest to the defect. A formation energy has the Fermi level there, and exchanges atoms with H₂ molecules. Atoms keep their numbers in the clean stack. The near atoms' places count from the defect's centre, with z across the layers. Each is at its periodic image nearest that, so a bond may cross the cell's edge. An IAO charge is an atom's charge in our DFT code's intrinsic atomic orbitals. A distortion includes any shift of whole layers against each other, which so small a cell can exaggerate.", "band_edges_eV": {"HSE06": {"GaAs": {"valence": 0.0, "conduction": 1.25}, "amorphous HfO₂": {"valence": -2.2, "conduction": 3.36}}, "HISS": {"GaAs": {"valence": 0.0, "conduction": 1.62}, "amorphous HfO₂": {"valence": -2.58, "conduction": 3.78}}, "TASK": {"GaAs": {"valence": 0.0, "conduction": 1.56}, "amorphous HfO₂": {"valence": -1.79, "conduction": 3.52}}, "r²SCAN": {"GaAs": {"valence": 0.0, "conduction": 0.85}, "amorphous HfO₂": {"valence": -1.66, "conduction": 2.79}}, "G₀W₀ from HSE06, in the bulk crystal, on HSE06's scale, with no like correction to the defect's levels": {"known_error": "G₀W₀'s edges aren't shown to be better than the hybrids'. It has no vertex terms or vibrations, its gap of Si is 1.41 eV, or 26% over the 1.12 measured at room temperature, and a start from r²SCAN made seven crystals' gaps 6 to 15% narrower.", "GaAs": {"valence": -0.58, "conduction": 0.91}}}, "lowest held charges as the Fermi level rises through the gap of GaAs": {"HSE06": ["+1", "−1"], "HISS": ["+1", "−1"], "TASK": ["+1", "−1"], "r²SCAN": ["+1", "−1"]}, "charge_transition_levels": [{"charges": "+1/0", "eV": {"HSE06": 1.18, "HISS": 1.44, "TASK": 1.13, "r²SCAN": 0.88}, "against GaAs": {"in the gap": ["HSE06", "HISS", "TASK"], "over the conduction edge": ["r²SCAN"]}, "in_HSE06": {"both_charges_can_be_the_lowest": false, "mass_weighted_distortion_angstrom_root_u": 13.6, "note": "The two charges differ in their bonds, so the distortion and any relaxation energy include that rebonding, which may have a barrier.", "from the edges of GaAs, eV": {"over_valence": 1.18, "under_conduction": 0.07}, "from the edges of amorphous HfO₂, eV": {"over_valence": 3.38, "under_conduction": 2.17}, "at the fixed atoms of charge 0": {"vertical_level_eV": 0.26, "relaxation_energy_eV": 0.92}, "eV in a cell of twice the area": 1.15}}, {"charges": "+1/−1", "eV": {"HSE06": 1.04, "HISS": 1.23, "TASK": 0.89, "r²SCAN": 0.72}, "against GaAs": {"in the gap": ["HSE06", "HISS", "TASK", "r²SCAN"]}, "in_HSE06": {"both_charges_can_be_the_lowest": true, "mass_weighted_distortion_angstrom_root_u": 13.9, "that without the shift of the whole GaAs against the rest": 12.6, "note": "The two charges differ in their bonds, so the distortion and any relaxation energy include that rebonding, which may have a barrier.", "from the edges of GaAs, eV": {"over_valence": 1.04, "under_conduction": 0.21}, "from the edges of amorphous HfO₂, eV": {"over_valence": 3.24, "under_conduction": 2.31}, "eV in a cell of twice the area": 1.03}}, {"charges": "0/−1", "eV": {"HSE06": 0.9, "HISS": 1.03, "TASK": 0.66, "r²SCAN": 0.57}, "against GaAs": {"in the gap": ["HSE06", "HISS", "TASK", "r²SCAN"]}, "in_HSE06": {"both_charges_can_be_the_lowest": false, "mass_weighted_distortion_angstrom_root_u": 10.8, "note": "The two charges differ in their bonds, so the distortion and any relaxation energy include that rebonding, which may have a barrier.", "from the edges of GaAs, eV": {"over_valence": 0.9, "under_conduction": 0.34}, "from the edges of amorphous HfO₂, eV": {"over_valence": 3.1, "under_conduction": 2.45}, "at the fixed atoms of charge 0": {"vertical_level_eV": 1.53, "relaxation_energy_eV": 0.62}, "eV in a cell of twice the area": 0.9}}], "U = E(q+1) + E(q−1) − 2E(q), in eV, by q": {"0": {"HSE06": -0.28, "HISS": -0.41, "TASK": -0.47, "r²SCAN": -0.32}}, "charge_states": [{"charge": "+1", "formation_energy_eV": {"HSE06": -0.26, "HISS": -0.44, "r²SCAN": 0.05}, "in_HSE06": {"net_spin_moment_mu_B": 0, "atoms": [{"atom": "H216", "bonds_angstrom": {"O103": 0.977}, "iao_charge": 0.37}, {"atom": "O103", "bonds_angstrom": {"H216": 0.977, "Ga5": 1.982, "Ga6": 1.994}, "bond_angles_degrees": [95.7, 110.1, 137.6], "iao_charge": -0.73, "iao_charge_in_the_clean_stack": -0.81}, {"atom": "Hf212", "bonds_angstrom": {"O214": 1.961, "O171": 2.024, "O109": 2.041, "O175": 2.077, "O210": 2.081}, "iao_charge": 1.5, "iao_charge_in_the_clean_stack": 1.56}, {"atom": "O161", "bonds_angstrom": {"Hf116": 2.029, "Hf137": 2.153, "Hf160": 2.234}, "bond_angles_degrees": [93.6, 111.7, 146.5], "iao_charge": -0.78, "iao_charge_in_the_clean_stack": -0.8}, {"atom": "Hf189", "bonds_angstrom": {"O150": 1.987, "O152": 2.0, "O162": 2.066, "O122": 2.1, "O114": 2.109, "H96": 2.239}, "iao_charge": 1.53, "iao_charge_in_the_clean_stack": 1.54}, {"atom": "O204", "bonds_angstrom": {"Hf156": 1.957, "Hf160": 1.965}, "bond_angles_degrees": [161.0], "iao_charge": -0.75, "iao_charge_in_the_clean_stack": -0.78}], "new_bonds_angstrom": {"O103–H216": 0.98}, "broken_bonds_angstrom": {"O103–Hf212": 2.94, "O161–Hf189": 2.84, "Hf189–O204": 3.26}, "largest_move_of_a_host_atom_angstrom": {"within 5 Å": 0.35, "beyond": 0.55}, "included_correction_for_periodic_images_eV": 0.05, "near_atoms_angstrom": {"O103": [1.13, 0.77, -0.19], "Ga5": [-0.23, 2.02, 0.51], "H216": [1.85, 1.27, -0.64], "Ga6": [2.31, -0.67, 0.51], "As10": [-1.75, 0.52, 1.71], "O102": [-1.25, -2.18, -0.48], "Hf185": [-0.22, -1.6, -2.39], "O175": [-0.45, 0.69, -2.81], "Ga2": [-2.77, -1.24, 0.29], "As15": [1.04, -2.43, 1.69], "O109": [-0.56, 2.95, -1.09], "Ga21": [-0.33, -0.93, 3.17], "O110": [3.2, -0.82, -1.14], "Hf212": [0.7, 2.41, -2.59], "O133": [1.59, -3.08, -1.57], "Ga7": [-0.65, -3.8, 0.3], "O172": [1.23, -1.17, -3.61], "O171": [2.65, 1.99, -2.24], "O210": [1.37, 4.35, -2.26], "O214": [-0.07, 3.05, -4.28], "Hf160": [-1.54, -1.41, -6.91], "Hf116": [-4.09, 0.33, -6.52], "O204": [-1.4, 0.11, -8.14], "O161": [-3.67, -1.35, -7.58], "O162": [-1.46, -2.88, -8.39], "Hf156": [-1.76, 1.31, -9.65], "Hf137": [-5.46, -2.48, -8.0], "Hf189": [-2.58, -2.29, -10.02], "O150": [-2.96, -0.36, -10.34], "O114": [-4.67, -2.52, -9.9], "O152": [-0.83, -2.45, -10.98], "O122": [-2.92, -4.27, -10.63], "H96": [-3.06, -2.17, -12.2]}}, "change of HSE06's formation energy in a cell of twice the area, eV": 0.0, "higher_forms_without_the_electronic_search": {"r²SCAN": [{"eV_higher": 0.06, "net_spin_moment_mu_B": 0, "new_bonds_angstrom": {"O103–H216": 0.98}, "broken_bonds_angstrom": {"O103–Hf212": 3.09}}, {"eV_higher": 0.09, "net_spin_moment_mu_B": 0, "new_bonds_angstrom": {"O103–Hf185": 2.34, "O103–H216": 0.97}, "broken_bonds_angstrom": {"Ga5–O103": 2.78, "O103–Hf212": 3.37}}, {"eV_higher": 0.13, "net_spin_moment_mu_B": 0, "new_bonds_angstrom": {"O101–H216": 0.97}}, {"eV_higher": 0.36, "net_spin_moment_mu_B": 0, "new_bonds_angstrom": {"O171–H216": 0.99}}]}}, {"charge": "0", "formation_energy_eV": {"HSE06": 0.92, "HISS": 0.99, "r²SCAN": 0.93}, "in_HSE06": {"net_spin_moment_mu_B": 1, "atoms": [{"atom": "H216", "bonds_angstrom": {"O103": 0.969}, "iao_charge": 0.37}, {"atom": "Ga5", "bonds_angstrom": {"O109": 1.886, "As13": 2.473, "As10": 2.535}, "bond_angles_degrees": [106.2, 107.2, 127.0], "iao_charge": 0.31, "iao_charge_in_the_clean_stack": 0.62}, {"atom": "O103", "bonds_angstrom": {"H216": 0.969, "Ga6": 1.915, "Hf185": 2.28}, "bond_angles_degrees": [108.0, 109.1, 120.0], "iao_charge": -0.76, "iao_charge_in_the_clean_stack": -0.81}, {"atom": "Hf212", "bonds_angstrom": {"O214": 1.975, "O171": 2.011, "O109": 2.017, "O175": 2.081, "O210": 2.09}, "iao_charge": 1.54, "iao_charge_in_the_clean_stack": 1.56}], "new_bonds_angstrom": {"O103–Hf185": 2.28, "O103–H216": 0.97}, "broken_bonds_angstrom": {"Ga5–O103": 3.57, "O103–Hf212": 3.21}, "largest_move_of_a_host_atom_angstrom": {"within 5 Å": 1.06, "beyond": 0.2}, "hirshfeld_spins": {"Ga5": 0.37, "As10": 0.09, "As13": 0.07}, "hyperfine_couplings_MHz": [{"atom": "Ga5", "isotope": "Ga-69", "isotropic": 2534.5, "principal_values": [2459.2, 2461.9, 2682.5]}, {"atom": "As10", "isotope": "As-75", "isotropic": 217.5, "principal_values": [190.3, 196.7, 265.6]}, {"atom": "As13", "isotope": "As-75", "isotropic": 156.9, "principal_values": [135.3, 139.4, 196.1]}, {"atom": "As12", "isotope": "As-75", "isotropic": 113.0, "principal_values": [103.2, 106.3, 129.6]}], "localised_orbitals": [{"eV": 0.34, "spin": "up", "filling": 1.0, "share_on_the_near_atoms": 0.54, "largest_shares": {"Ga5": 0.33, "As10": 0.09, "As13": 0.07}}, {"eV": 1.53, "spin": "down", "filling": 0.0, "share_on_the_near_atoms": 0.5, "largest_shares": {"Ga5": 0.28, "As10": 0.07, "As13": 0.06, "Ga21": 0.05}}], "included_correction_for_periodic_images_eV": 0.0, "near_atoms_angstrom": {"H216": [0.0, 0.0, 0.0], "O103": [0.72, -0.21, -0.62], "Ga6": [2.23, -0.84, 0.37], "As10": [-1.76, 0.46, 1.71], "O102": [-1.38, -2.29, -0.44], "Hf185": [-0.16, -1.48, -2.3], "Ga5": [-0.98, 2.64, 0.69], "O175": [-0.42, 0.72, -2.88], "Ga2": [-2.84, -1.3, 0.31], "O109": [-0.59, 2.98, -1.13], "As15": [1.03, -2.55, 1.72], "Ga21": [-0.33, -1.0, 3.16], "Hf212": [0.76, 2.39, -2.5], "O110": [3.32, -0.86, -1.15], "O133": [1.74, -3.11, -1.51], "Ga7": [-0.72, -3.86, 0.33], "O172": [1.25, -1.18, -3.6], "As13": [1.01, 3.34, 1.99], "O171": [2.73, 2.01, -2.28], "O210": [1.44, 4.35, -2.2], "O214": [0.06, 3.06, -4.22]}}, "change of HSE06's formation energy in a cell of twice the area, eV": -0.03, "higher_forms_without_the_electronic_search": {"r²SCAN": [{"eV_higher": 0.32, "net_spin_moment_mu_B": 1, "new_bonds_angstrom": {"O103–H216": 0.96}, "broken_bonds_angstrom": {"Ga6–O103": 3.38}}, {"eV_higher": 0.39, "net_spin_moment_mu_B": 1, "new_bonds_angstrom": {"O103–Hf185": 2.13, "O103–H216": 0.99}, "broken_bonds_angstrom": {"Ga5–O103": 3.06, "O103–Hf212": 3.47}}, {"eV_higher": 0.84, "net_spin_moment_mu_B": 1, "new_bonds_angstrom": {"Ga5–H216": 1.62, "O103–Hf185": 2.18}, "broken_bonds_angstrom": {"Ga5–As13": 3.19, "O103–Hf212": 3.25}}]}}, {"charge": "−1", "formation_energy_eV": {"HSE06": 1.82, "HISS": 2.02, "r²SCAN": 1.5}, "in_HSE06": {"net_spin_moment_mu_B": 0, "atoms": [{"atom": "H216", "bonds_angstrom": {"Ga5": 1.617, "Hf212": 2.227}, "bond_angles_degrees": [101.2], "iao_charge": -0.17}, {"atom": "Ga5", "bonds_angstrom": {"H216": 1.617, "O109": 1.895, "As13": 2.438, "As10": 2.502}, "bond_angles_degrees": [88.8, 95.0, 107.3, 111.8, 121.9, 128.8], "iao_charge": 0.43, "iao_charge_in_the_clean_stack": 0.62}, {"atom": "O103", "bonds_angstrom": {"Ga6": 1.799, "Hf185": 1.978}, "bond_angles_degrees": [127.6], "iao_charge": -0.81, "iao_charge_in_the_clean_stack": -0.81}, {"atom": "Hf212", "bonds_angstrom": {"O214": 2.019, "O171": 2.019, "O109": 2.057, "O210": 2.068, "O175": 2.088, "H216": 2.227}, "iao_charge": 1.5, "iao_charge_in_the_clean_stack": 1.56}], "new_bonds_angstrom": {"Ga5–H216": 1.62, "O103–Hf185": 1.98, "Hf212–H216": 2.23}, "broken_bonds_angstrom": {"Ga5–O103": 2.85, "O103–Hf212": 3.5}, "largest_move_of_a_host_atom_angstrom": {"within 5 Å": 1.48, "beyond": 0.44}, "included_correction_for_periodic_images_eV": 0.06, "near_atoms_angstrom": {"O103": [0.51, -0.58, -0.63], "Ga5": [-0.13, 2.01, 0.39], "H216": [1.24, 1.63, -0.4], "Ga6": [2.05, -0.9, 0.24], "As10": [-1.69, 0.49, 1.61], "Hf185": [-0.13, -1.44, -2.29], "O102": [-1.61, -2.48, -0.45], "O175": [-0.39, 0.72, -2.9], "Ga2": [-2.85, -1.31, 0.28], "As15": [0.98, -2.6, 1.71], "Ga21": [-0.34, -1.0, 3.09], "O109": [-0.68, 3.01, -1.13], "Hf212": [0.78, 2.39, -2.44], "O110": [3.32, -0.84, -1.18], "O133": [1.82, -3.18, -1.48], "Ga7": [-0.79, -3.91, 0.35], "O172": [1.3, -1.2, -3.6], "As13": [0.97, 3.41, 2.05], "O171": [2.76, 2.03, -2.39], "O210": [1.45, 4.33, -2.18], "O214": [0.03, 3.05, -4.2]}}, "change of HSE06's formation energy in a cell of twice the area, eV": -0.03, "higher_forms_without_the_electronic_search": {"r²SCAN": [{"eV_higher": 0.11, "net_spin_moment_mu_B": 0, "new_bonds_angstrom": {"Ga4–Ga5": 2.75, "O103–Hf185": 2.29, "O103–H216": 0.98, "Hf189–O204": 2.53}, "broken_bonds_angstrom": {"Ga5–O103": 3.87, "O103–Hf212": 3.12}}, {"eV_higher": 0.29, "net_spin_moment_mu_B": 0, "new_bonds_angstrom": {"Ga7–H216": 1.62, "H112–Hf113": 2.21, "Hf189–O204": 2.58}}, {"eV_higher": 0.37, "net_spin_moment_mu_B": 0, "new_bonds_angstrom": {"O103–H216": 0.97}, "broken_bonds_angstrom": {"Ga6–O103": 3.75}}, {"eV_higher": 0.52, "net_spin_moment_mu_B": 0, "new_bonds_angstrom": {"Ga6–Hf185": 2.84, "O103–H216": 0.98}, "broken_bonds_angstrom": {"Ga6–As14": 3.01}}, {"eV_higher": 0.58, "net_spin_moment_mu_B": 0, "new_bonds_angstrom": {"Ga1–H216": 1.7, "Hf189–O204": 2.5, "Hf191–H216": 1.95}}, {"eV_higher": 0.97, "net_spin_moment_mu_B": 0, "new_bonds_angstrom": {"Ga22–H216": 1.67, "Hf189–O204": 2.54}}]}}], "agreement_of_the_functionals": {"formation_energies_of_one_sign": "2 of 3"}, "run_times": ["r²SCAN relaxation in our DFT code (215 atoms): 188 s on 16 vCPUs (AMD EPYC).", "search of the defect's forms with the learned potential PET-MAD, 2 runs (216 atoms): 223 to 256 s each on 16 vCPUs (Intel Xeon).", "r²SCAN single point with a search for lower states in our DFT code (215 atoms): 187 s on 32 vCPUs (AMD EPYC).", "r²SCAN rough single points on the proposed forms in our DFT code, 8 runs (216 atoms): 131 to 327 s each on 16 vCPUs (AMD EPYC 9755, Intel Xeon 6975P-C).", "r²SCAN relaxation in our DFT code, 31 runs (215 to 216 atoms): 14 to 38 s each on one H100.", "relaxations with a learned potential, and not DFT, 6 runs (216 atoms): 8 to 19 s each on one shared H100.", "r²SCAN single point with a search for lower states in our DFT code, 3 runs (216 atoms): 18 to 21 s each on one H100.", "HSE06 relaxation in our DFT code (215 atoms): 30 s on one H200.", "HSE06 single point with a search for lower states in our DFT code (215 atoms): 75 s on one H200.", "HSE06 relaxation in our DFT code, 8 runs (216 to 431 atoms): 24 to 216 s each on one H100.", "HSE06 single point with a search for lower states in our DFT code, 5 runs (216 atoms): 67 to 83 s each on one H100.", "HISS single point with a search for lower states in our DFT code, 3 runs (216 atoms): 74 to 84 s each on one H100.", "HISS single point with a search for lower states in our DFT code (215 atoms): 84 s on one H200.", "TASK single point with a search for lower states in our DFT code, 3 runs (216 atoms): 20 s each on one H100.", "TASK single point with a search for lower states in our DFT code (215 atoms): 180 s on 32 vCPUs (AMD EPYC)."]}